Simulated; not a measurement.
{"series": "dissociative adsorption, as the site changes (reaction: BH₃(g) → BH₂* + H*; crystal: Si; face: (001)-2×1 with rebonded SB steps; cover of the other sites: none)", "what_changes": "the site", "about": "These values are gathered from the members' own records, and the series may have further members that aren't given here. A pair of members is compared in the methods that have both. The methods disagree on it if two put it in opposite orders, each by more than any stated margin, and it's otherwise too close to tell if one is within that margin. Signs are counted likewise. A percentage is null where the mean size is within the margin. Agreement between methods doesn't show that they're right.", "quantities": [{"quantity": "the adsorption energy, in eV", "methods_and_checks": ["Plane-wave PAW DFT on slabs in the DFT code, with no zero-point terms. A learned potential proposed the structures, r²SCAN+rVV10 converged them, and any other method is a single point on those. This sort of step missed our check against measurements. Against 3 measured activation energies of hydrides' and HCl's sticking on Si(001) and Ge(001), with zero-point terms added and the lowest of our mechanisms for each, r²SCAN+rVV10 was off by 0.33 eV on average (98% of their mean size), and too low in each. On the same structures the error was 0.26 eV (77%) in HSE06-D3(BJ), 0.21 eV (62%) in rev-vdW-DF2, 0.19 eV (57%) in RPBE. An apparent activation energy of sticking is only a rough measure of the saddle's energy from the gas. RPBE has no dispersion term, so can put a state that dispersion binds, as it does a large adsorbed molecule, far too high. The methods' agreement is therefore also counted without it."], "members": [{"member": "at the two atoms of the upper terrace's last dimer (bare Si and bare Si)", "note": "Its own record lists a doubt. In one of its states a bare dimer is flat, and the methods disagree on what that costs. In its lowest product a fragment is also bonded to a further atom of the surface, and other members may have missed such a form.", "r²SCAN+rVV10": -2.12, "HSE06-D3(BJ)": -2.12, "rev-vdW-DF2": -1.9, "RPBE": -1.65}, {"member": "at two neighbouring rebonded atoms at a step's foot (bare Si and bare Si)", "note": "Its own record lists a doubt. In its lowest product a fragment is also bonded to a further atom of the surface, and other members may have missed such a form.", "r²SCAN+rVV10": -1.54, "HSE06-D3(BJ)": -1.57, "rev-vdW-DF2": -1.46, "RPBE": -1.23}], "agreement": {"margin": 0.03, "all methods but RPBE": {"on_each_member's_sign": {"agree": 2, "disagree": 0}, "on_each_pair's_order": {"agree": 1, "disagree": 0}}, "all methods": {"on_each_member's_sign": {"agree": 2, "disagree": 0}, "on_each_pair's_order": {"agree": 1, "disagree": 0}}, "HSE06-D3(BJ) against r²SCAN+rVV10": {"on_each_member's_sign": {"agree": 2, "disagree": 0}, "on_each_pair's_order": {"agree": 1, "disagree": 0}, "mean_difference": -0.015, "mean_absolute_difference_as_percent_of_the_mean_size": 0.8, "mean_absolute_difference_in_changes_between_members_as_percent_of_their_mean_size": 5.2}, "rev-vdW-DF2 against r²SCAN+rVV10": {"on_each_member's_sign": {"agree": 2, "disagree": 0}, "on_each_pair's_order": {"agree": 1, "disagree": 0}, "mean_difference": 0.15, "mean_absolute_difference_as_percent_of_the_mean_size": 8.2, "mean_absolute_difference_in_changes_between_members_as_percent_of_their_mean_size": 24.1}, "RPBE against r²SCAN+rVV10": {"on_each_member's_sign": {"agree": 2, "disagree": 0}, "on_each_pair's_order": {"agree": 1, "disagree": 0}, "mean_difference": 0.39, "mean_absolute_difference_as_percent_of_the_mean_size": 21.3, "mean_absolute_difference_in_changes_between_members_as_percent_of_their_mean_size": 27.6}}}, {"quantity": "the reaction energy, in eV", "methods_and_checks": ["Plane-wave PAW DFT on slabs in the DFT code, with no zero-point terms. A learned potential proposed the structures, r²SCAN+rVV10 converged them, and any other method is a single point on those. This sort of step missed our check against measurements. Against 3 measured activation energies of hydrides' and HCl's sticking on Si(001) and Ge(001), with zero-point terms added and the lowest of our mechanisms for each, r²SCAN+rVV10 was off by 0.33 eV on average (98% of their mean size), and too low in each. On the same structures the error was 0.26 eV (77%) in HSE06-D3(BJ), 0.21 eV (62%) in rev-vdW-DF2, 0.19 eV (57%) in RPBE. An apparent activation energy of sticking is only a rough measure of the saddle's energy from the gas. RPBE has no dispersion term, so can put a state that dispersion binds, as it does a large adsorbed molecule, far too high. The methods' agreement is therefore also counted without it."], "members": [{"member": "at the two atoms of the upper terrace's last dimer (bare Si and bare Si)", "note": "Its own record lists a doubt. In one of its states a bare dimer is flat, and the methods disagree on what that costs. In its lowest product a fragment is also bonded to a further atom of the surface, and other members may have missed such a form.", "r²SCAN+rVV10": -2.54, "HSE06-D3(BJ)": -2.6, "rev-vdW-DF2": -2.34, "RPBE": -2.01}, {"member": "at two neighbouring rebonded atoms at a step's foot (bare Si and bare Si)", "note": "Its own record lists a doubt. In its lowest product a fragment is also bonded to a further atom of the surface, and other members may have missed such a form.", "r²SCAN+rVV10": -2.75, "HSE06-D3(BJ)": -2.71, "rev-vdW-DF2": -2.48, "RPBE": -2.14}], "agreement": {"margin": 0.03, "all methods but RPBE": {"on_each_member's_sign": {"agree": 2, "disagree": 0}, "on_each_pair's_order": {"agree": 1, "disagree": 0}}, "all methods": {"on_each_member's_sign": {"agree": 2, "disagree": 0}, "on_each_pair's_order": {"agree": 1, "disagree": 0}}, "HSE06-D3(BJ) against r²SCAN+rVV10": {"on_each_member's_sign": {"agree": 2, "disagree": 0}, "on_each_pair's_order": {"agree": 1, "disagree": 0}, "mean_difference": -0.01, "mean_absolute_difference_as_percent_of_the_mean_size": 1.9, "mean_absolute_difference_in_changes_between_members_as_percent_of_their_mean_size": 47.6}, "rev-vdW-DF2 against r²SCAN+rVV10": {"on_each_member's_sign": {"agree": 2, "disagree": 0}, "on_each_pair's_order": {"agree": 1, "disagree": 0}, "mean_difference": 0.235, "mean_absolute_difference_as_percent_of_the_mean_size": 8.9, "mean_absolute_difference_in_changes_between_members_as_percent_of_their_mean_size": 33.3}, "RPBE against r²SCAN+rVV10": {"on_each_member's_sign": {"agree": 2, "disagree": 0}, "on_each_pair's_order": {"agree": 1, "disagree": 0}, "mean_difference": 0.57, "mean_absolute_difference_as_percent_of_the_mean_size": 21.6, "mean_absolute_difference_in_changes_between_members_as_percent_of_their_mean_size": 38.1}}}]}